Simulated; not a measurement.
{"formula": "C9H9Cl3", "space_group": "P-1", "property": "spin–orbit splittings at the band edges", "method": {"name": "r²SCAN with spin–orbit coupling", "program": "dft", "known_error": "In our tests on 11 semiconductors with no atom heavier than tellurium, r²SCAN's split-off energies were typically 5% under the measured ones (in Carrier and Wei, arXiv:cond-mat/0403409), while its gaps are usually too narrow, and its spin splittings have had only one test against measurement (Sakano et al., arXiv:1205.3005)."}, "notes": ["The bands, and so the gap, were made self-consistent with spin–orbit coupling, with no atom moved.", "The crystal has an inversion, which with time reversal keeps every level twofold, so no band's spins are split.", "Coordinates of k are in the reciprocal axes of the conventional cell.", "The remaining notes are on the crystal's structure and ground state.", "In a crystal of molecules, the gap in r²SCAN+rVV10 was typically 35 to 45% narrower than by G₀W₀ in our tests."], "values": {"r²SCAN_gap_without_the_coupling_eV": 4.17, "r²SCAN_gap_with_the_coupling_eV": 4.17, "valence_top_at": "near k = (0.46, 0.04, −0.21)", "conduction_bottom_at": "Γ", "valence_spin_splitting_meV": 0, "valence_spin_splitting_coefficient_α_eV_Å": 0, "conduction_spin_splitting_meV": 0, "conduction_spin_splitting_coefficient_α_eV_Å": 0}, "structure": {"cell": {"a": 7.296, "b": 8.668, "c": 8.713, "alpha": 120.04, "beta": 107.97, "gamma": 92.19}, "sites": [["C", "2i", 0.2176, 0.2118, 0.1092], ["C", "2i", 0.2356, 0.3334, 0.312], ["C", "2i", 0.2423, 0.5205, 0.3913], ["C", "2i", 0.2461, 0.2712, 0.4337], ["C", "2i", 0.2561, 0.3813, 0.622], ["C", "2i", 0.2582, 0.6423, 0.5791], ["C", "2i", 0.2606, 0.3016, 0.7402], ["C", "2i", 0.2617, 0.5656, 0.6879], ["C", "2i", 0.2721, 0.8429, 0.6635], ["H", "2i", 0.0922, 0.226, 0.0133], ["H", "2i", 0.1257, 0.1952, 0.6733], ["H", "2i", 0.1468, 0.8823, 0.7059], ["H", "2i", 0.1974, 0.0688, 0.0651], ["H", "2i", 0.2758, 0.8815, 0.5635], ["H", "2i", 0.2732, 0.4053, 0.8839], ["H", "2i", 0.3494, 0.2504, 0.0901], ["H", "2i", 0.3853, 0.2366, 0.7504], ["H", "2i", 0.406, 0.9228, 0.7933], ["Cl", "2i", 0.2286, 0.6017, 0.2422], ["Cl", "2i", 0.246, 0.0414, 0.3502], ["Cl", "2i", 0.2748, 0.7138, 0.921]], "relaxed_in": "r²SCAN+rVV10", "starting_structure": "a measured one from the Crystallography Open Database"}, "ground_state": {"method": "r²SCAN+rVV10", "program": "dft", "energy_above_hull_meV_per_atom": 119, "magnetic_order": "none"}, "notes_on_the_results": {"notes": ["Without the coupling, neither edge is a threefold level that lies clear of the other bands, so no split-off energy is given."]}, "run_times": {"this_property": ["r²SCAN single point, 2 runs (42 atoms): 7 s (24 k-points) and 14 s (100 k-points) on 16 vCPUs (AMD EPYC).", "r²SCAN single point with band energies, 3 runs (42 atoms, 24 k-points): from 7 s (bands at 30 k-points) to 16 s (bands at 83 k-points) on 16 vCPUs (AMD EPYC), summing to 37 s.", "r²SCAN+SOC single point with band energies (42 atoms, 24 k-points, with a search for the band edges over many further k-points): 20 s on 16 vCPUs (AMD EPYC).", "Together these used 21 vCPU-minutes."]}}